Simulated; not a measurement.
{"material": "amorphous Ti₀.₈Tb₀.₂O₁.₁₆N₀.₅ on GaN", "family": "amorphous insulators on GaN and silicon carbide", "design": {"channel": "GaN", "host": "Ti", "guest": "Tb", "share": 0.2, "nitrogen": 0.3}, "what": "one periodic stack of amorphous Ti₀.₈Tb₀.₂O₁.₁₆N₀.₅ and GaN(0001), with two interfaces", "formula": "Ga120Tb8Ti32H18N142O52", "method": "Quenched from the melt with the learned potential PET-MAD, and partly relaxed in r²SCAN (our DFT code) with the channel's inner planes held. The barriers use this stack's line-up, HSE06 edges for the channel, and dielectric-dependent PBE0 edges for the vibrating glass. The channel is two mirrored halves, whose backs are capped with hydrogen and face each other across a gap.", "check_against_measurements": {"summary": "Barriers for holes were compared with 18 photoemission values from three groups, mostly of simple oxides on GaN. A change of insulator within one group's values was 0.63 eV off, against 1.03 eV for predicting no change, but among the metal oxides alone it was hardly better than predicting no change. Barriers for electrons failed the same check (1.6 eV off, no better than no change), and oxynitrides, the interface's own dipole and the other properties are unchecked.", "properties": {"barrier for holes": {"bar": "missed, with an error in a change of 0.63 eV, where 0.5 was allowed and predicting no change gives 1.03", "least_change_taken_as_resolved": "0.65 eV"}}, "failed": {"barrier for electrons": "an error in a change of 1.63 eV, against a bar of 0.50 and 1.60 for predicting no change"}}, "known_limit": "Against 12 measured cases on GaN and SiC, ten of this method's conduction edges were within about 0.8 eV, as often high as low. MgO's was about 3 eV too low, and that of an oxide of Al and Ti 1.5 eV too high. So a change in the barrier for electrons between insulators was no better than predicting none. Where our DFT code holds a lanthanide's 4f shell in the core, it uses pslibrary's PAW files with an added f projector. That projector was set by agreement with VASP, so a repeat in VASP isn't wholly independent.", "caveats": ["The learned potential treated Tb as Y. DFT has Tb with its 4f shell in the core, so the edges leave out any 4f levels.", "By our own rule, a cell is partly crystallised if its cations' strongest Bragg peak is over half a perfect crystal's. Glassy ones have 0.15 to 0.4 of it, and some lie between.", "The hybrid's gaps of these glasses can miss those of real films by about 2 eV either way. Silica's is 9.9 eV against a measured 8.9 (Afanas'ev and Stesmans, 2000), and MgO's barriers on GaN are 2.3 eV for holes and 0.1 for electrons, against a measured 1.2 and 2.8 (Supardan and colleagues, 2019)."], "against_photoemission": "This very pair wasn't compared. In the check's TiO₂ on GaN, the insulator's conduction edge over the channel's valence edge is 0.53 eV above one group's measured value, and the barrier for holes is 0.34 eV above one group's measured value. Nitrogen moves the valence edge, and this design may miss by another amount.", "quench_ps": 13.8, "partly_crystallised": false, "strongest_bragg_peak_of_the_cations": 0.328, "barriers_ev": {"electrons": 0.101, "holes": -0.048}, "r2scan_gap_at_one_k_point_ev": 1.355, "largest_force_left_ev_angstrom": 0.11, "structure_from_learned_potential": {"lattice_angstrom": [[9.567, 5.524, 0.0], [-9.567, 5.524, 0.0], [0.0, 0.0, 43.881]], "sites_fractional": [["Ga", 0.9983, 0.5014, 0.6366], ["Ga", 0.1655, 0.8346, 0.6381], ["Ga", 0.9989, 0.0028, 0.6407], ["Ga", 0.1623, 0.3332, 0.6404], ["Ga", 0.3316, 0.6688, 0.638], ["Ga", 0.3301, 0.1661, 0.6393], ["Ga", 0.4968, 0.5024, 0.6381], ["Ga", 0.6657, 0.836, 0.6382], ["Ga", 0.4964, 0.0013, 0.6397], ["Ga", 0.6614, 0.3359, 0.6406], ["Ga", 0.833, 0.6701, 0.6374], ["Ga", 0.8285, 0.1677, 0.6405], ["N", 0.1664, 0.6688, 0.6233], ["N", 0.3321, 0.001, 0.6241], ["N", 0.1646, 0.1684, 0.6251], ["N", 0.33, 0.5006, 0.6247], ["N", 0.4992, 0.8359, 0.6247], ["N", 0.4954, 0.3343, 0.625], ["N", 0.6656, 0.6694, 0.6241], ["N", 0.8326, 0.0027, 0.6252], ["N", 0.6621, 0.1698, 0.6258], ["N", 0.8288, 0.4997, 0.6247], ["N", 0.9988, 0.8363, 0.6242], ["N", 0.9942, 0.3317, 0.6246], ["Ga", 0.167, 0.6673, 0.5794], ["Ga", 0.3336, 0.0003, 0.5801], ["Ga", 0.1664, 0.1669, 0.5807], ["Ga", 0.3325, 0.4996, 0.5802], ["Ga", 0.5, 0.8339, 0.5801], ["Ga", 0.4994, 0.333, 0.5804], ["Ga", 0.6666, 0.6672, 0.5797], ["Ga", 0.8339, 0.0008, 0.5806], ["Ga", 0.6663, 0.1673, 0.5809], ["Ga", 0.8322, 0.4994, 0.58], ["Ga", 0.0002, 0.8343, 0.58], ["Ga", 0.9992, 0.3324, 0.5803], ["N", 0.0, 0.5, 0.5656], ["N", 0.1667, 0.8333, 0.5656], ["N", 0.0, 0.0, 0.5656], ["N", 0.1667, 0.3333, 0.5656], ["N", 0.3333, 0.6667, 0.5656], ["N", 0.3333, 0.1667, 0.5656], ["N", 0.5, 0.5, 0.5656], ["N", 0.6667, 0.8333, 0.5656], ["N", 0.5, 0.0, 0.5656], ["N", 0.6667, 0.3333, 0.5656], ["N", 0.8333, 0.6667, 0.5656], ["N", 0.8333, 0.1667, 0.5656], ["Ga", 0.0, 0.5, 0.521], ["Ga", 0.1667, 0.8333, 0.521], ["Ga", 0.0, 0.0, 0.521], ["Ga", 0.1667, 0.3333, 0.521], ["Ga", 0.3333, 0.6667, 0.521], ["Ga", 0.3333, 0.1667, 0.521], ["Ga", 0.5, 0.5, 0.521], ["Ga", 0.6667, 0.8333, 0.521], ["Ga", 0.5, 0.0, 0.521], ["Ga", 0.6667, 0.3333, 0.521], ["Ga", 0.8333, 0.6667, 0.521], ["Ga", 0.8333, 0.1667, 0.521], ["N", 0.1667, 0.6667, 0.5064], ["N", 0.3333, 1.0, 0.5064], ["N", 0.1667, 0.1667, 0.5064], ["N", 0.3333, 0.5, 0.5064], ["N", 0.5, 0.8333, 0.5064], ["N", 0.5, 0.3333, 0.5064], ["N", 0.6667, 0.6667, 0.5064], ["N", 0.8333, 1.0, 0.5064], ["N", 0.6667, 0.1667, 0.5064], ["N", 0.8333, 0.5, 0.5064], ["N", 0.0, 0.8333, 0.5064], ["N", 1.0, 0.3333, 0.5064], ["Ga", 0.1667, 0.6667, 0.4618], ["Ga", 0.3333, 1.0, 0.4618], ["Ga", 0.1667, 0.1667, 0.4618], ["Ga", 0.3333, 0.5, 0.4618], ["Ga", 0.5, 0.8333, 0.4618], ["Ga", 0.5, 0.3333, 0.4618], ["Ga", 0.6667, 0.6667, 0.4618], ["Ga", 0.8333, 1.0, 0.4618], ["Ga", 0.6667, 0.1667, 0.4618], ["Ga", 0.8333, 0.5, 0.4618], ["Ga", 0.0, 0.8333, 0.4618], ["Ga", 1.0, 0.3333, 0.4618], ["N", 0.0, 0.5, 0.4473], ["N", 0.1667, 0.8333, 0.4473], ["N", 0.0, 0.0, 0.4473], ["N", 0.1667, 0.3333, 0.4473], ["N", 0.3333, 0.6667, 0.4473], ["N", 0.3333, 0.1667, 0.4473], ["N", 0.5, 0.5, 0.4473], ["N", 0.6667, 0.8333, 0.4473], ["N", 0.5, 0.0, 0.4473], ["N", 0.6667, 0.3333, 0.4473], ["N", 0.8333, 0.6667, 0.4473], ["N", 0.8333, 0.1667, 0.4473], ["Ga", 0.0, 0.5, 0.4027], ["Ga", 0.1667, 0.8333, 0.4027], ["Ga", 0.0, 0.0, 0.4027], ["Ga", 0.1667, 0.3333, 0.4027], ["Ga", 0.3333, 0.6667, 0.4027], ["Ga", 0.3333, 0.1667, 0.4027], ["Ga", 0.5, 0.5, 0.4027], ["Ga", 0.6667, 0.8333, 0.4027], ["Ga", 0.5, 0.0, 0.4027], ["Ga", 0.6667, 0.3333, 0.4027], ["Ga", 0.8333, 0.6667, 0.4027], ["Ga", 0.8333, 0.1667, 0.4027], ["N", 0.1667, 0.6667, 0.3881], ["N", 0.3333, 1.0, 0.3881], ["N", 0.1667, 0.1667, 0.3881], ["N", 0.3333, 0.5, 0.3881], ["N", 0.5, 0.8333, 0.3881], ["N", 0.5, 0.3333, 0.3881], ["N", 0.6667, 0.6667, 0.3881], ["N", 0.8333, 1.0, 0.3881], ["N", 0.6667, 0.1667, 0.3881], ["N", 0.8333, 0.5, 0.3881], ["N", 0.0, 0.8333, 0.3881], ["N", 1.0, 0.3333, 0.3881], ["H", 0.3333, 1.0, 0.3648], ["H", 0.1667, 0.1667, 0.3648], ["H", 0.3333, 0.5, 0.3648], ["H", 0.5, 0.8333, 0.3648], ["H", 0.6667, 0.6667, 0.3648], ["H", 0.6667, 0.1667, 0.3648], ["H", 0.8333, 0.5, 0.3648], ["H", 0.0, 0.8333, 0.3648], ["H", 1.0, 0.3333, 0.3648], ["Ga", 0.9949, 0.502, 0.9988], ["Ga", 0.1679, 0.8308, 0.9987], ["Ga", 0.0058, 0.9992, 0.9938], ["Ga", 0.161, 0.3296, 0.9971], ["Ga", 0.3326, 0.6624, 0.0005], ["Ga", 0.337, 0.1651, 0.9988], ["Ga", 0.4981, 0.5013, 0.9998], ["Ga", 0.6649, 0.829, 0.9987], ["Ga", 0.5005, 0.9986, 0.0012], ["Ga", 0.6669, 0.337, 0.0013], ["Ga", 0.8308, 0.6655, 0.0047], ["Ga", 0.8358, 0.1678, 0.0066], ["N", 0.1663, 0.6643, 0.0142], ["N", 0.3337, 0.9978, 0.0145], ["N", 0.1655, 0.162, 0.0127], ["N", 0.3287, 0.4957, 0.0147], ["N", 0.501, 0.8313, 0.0143], ["N", 0.4994, 0.3349, 0.0148], ["N", 0.6627, 0.6662, 0.0161], ["N", 0.8362, 0.9984, 0.0119], ["N", 0.6669, 0.1668, 0.0147], ["N", 0.8323, 0.4994, 0.0168], ["N", 0.0027, 0.8353, 0.0136], ["N", 0.9982, 0.3368, 0.0151], ["Ga", 0.1667, 0.6666, 0.0587], ["Ga", 0.3327, 0.9999, 0.0589], ["Ga", 0.1663, 0.1658, 0.0575], ["Ga", 0.3325, 0.4991, 0.0588], ["Ga", 0.5001, 0.8324, 0.059], ["Ga", 0.4993, 0.3337, 0.059], ["Ga", 0.6649, 0.6659, 0.0599], ["Ga", 0.8345, 0.9978, 0.0587], ["Ga", 0.6657, 0.1669, 0.06], ["Ga", 0.8338, 0.4995, 0.0602], ["Ga", 0.0019, 0.8352, 0.0586], ["Ga", 0.0022, 0.3359, 0.0596], ["N", 0.0, 0.5, 0.0738], ["N", 0.1667, 0.8333, 0.0738], ["N", 0.0, 0.0, 0.0738], ["N", 0.1667, 0.3333, 0.0738], ["N", 0.3333, 0.6667, 0.0738], ["N", 0.3333, 0.1667, 0.0738], ["N", 0.5, 0.5, 0.0738], ["N", 0.6667, 0.8333, 0.0738], ["N", 0.5, 0.0, 0.0738], ["N", 0.6667, 0.3333, 0.0738], ["N", 0.8333, 0.6667, 0.0738], ["N", 0.8333, 0.1667, 0.0738], ["Ga", 0.0, 0.5, 0.1184], ["Ga", 0.1667, 0.8333, 0.1184], ["Ga", 0.0, 0.0, 0.1184], ["Ga", 0.1667, 0.3333, 0.1184], ["Ga", 0.3333, 0.6667, 0.1184], ["Ga", 0.3333, 0.1667, 0.1184], ["Ga", 0.5, 0.5, 0.1184], ["Ga", 0.6667, 0.8333, 0.1184], ["Ga", 0.5, 0.0, 0.1184], ["Ga", 0.6667, 0.3333, 0.1184], ["Ga", 0.8333, 0.6667, 0.1184], ["Ga", 0.8333, 0.1667, 0.1184], ["N", 0.1667, 0.6667, 0.133], ["N", 0.3333, 1.0, 0.133], ["N", 0.1667, 0.1667, 0.133], ["N", 0.3333, 0.5, 0.133], ["N", 0.5, 0.8333, 0.133], ["N", 0.5, 0.3333, 0.133], ["N", 0.6667, 0.6667, 0.133], ["N", 0.8333, 1.0, 0.133], ["N", 0.6667, 0.1667, 0.133], ["N", 0.8333, 0.5, 0.133], ["N", 0.0, 0.8333, 0.133], ["N", 1.0, 0.3333, 0.133], ["Ga", 0.1667, 0.6667, 0.1776], ["Ga", 0.3333, 1.0, 0.1776], ["Ga", 0.1667, 0.1667, 0.1776], ["Ga", 0.3333, 0.5, 0.1776], ["Ga", 0.5, 0.8333, 0.1776], ["Ga", 0.5, 0.3333, 0.1776], ["Ga", 0.6667, 0.6667, 0.1776], ["Ga", 0.8333, 1.0, 0.1776], ["Ga", 0.6667, 0.1667, 0.1776], ["Ga", 0.8333, 0.5, 0.1776], ["Ga", 0.0, 0.8333, 0.1776], ["Ga", 1.0, 0.3333, 0.1776], ["N", 0.0, 0.5, 0.1921], ["N", 0.1667, 0.8333, 0.1921], ["N", 0.0, 0.0, 0.1921], ["N", 0.1667, 0.3333, 0.1921], ["N", 0.3333, 0.6667, 0.1921], ["N", 0.3333, 0.1667, 0.1921], ["N", 0.5, 0.5, 0.1921], ["N", 0.6667, 0.8333, 0.1921], ["N", 0.5, 0.0, 0.1921], ["N", 0.6667, 0.3333, 0.1921], ["N", 0.8333, 0.6667, 0.1921], ["N", 0.8333, 0.1667, 0.1921], ["Ga", 0.0, 0.5, 0.2367], ["Ga", 0.1667, 0.8333, 0.2367], ["Ga", 0.0, 0.0, 0.2367], ["Ga", 0.1667, 0.3333, 0.2367], ["Ga", 0.3333, 0.6667, 0.2367], ["Ga", 0.3333, 0.1667, 0.2367], ["Ga", 0.5, 0.5, 0.2367], ["Ga", 0.6667, 0.8333, 0.2367], ["Ga", 0.5, 0.0, 0.2367], ["Ga", 0.6667, 0.3333, 0.2367], ["Ga", 0.8333, 0.6667, 0.2367], ["Ga", 0.8333, 0.1667, 0.2367], ["N", 0.1667, 0.6667, 0.2513], ["N", 0.3333, 1.0, 0.2513], ["N", 0.1667, 0.1667, 0.2513], ["N", 0.3333, 0.5, 0.2513], ["N", 0.5, 0.8333, 0.2513], ["N", 0.5, 0.3333, 0.2513], ["N", 0.6667, 0.6667, 0.2513], ["N", 0.8333, 1.0, 0.2513], ["N", 0.6667, 0.1667, 0.2513], ["N", 0.8333, 0.5, 0.2513], ["N", 0.0, 0.8333, 0.2513], ["N", 1.0, 0.3333, 0.2513], ["H", 0.3333, 1.0, 0.2746], ["H", 0.1667, 0.1667, 0.2746], ["H", 0.3333, 0.5, 0.2746], ["H", 0.5, 0.8333, 0.2746], ["H", 0.6667, 0.6667, 0.2746], ["H", 0.6667, 0.1667, 0.2746], ["H", 0.8333, 0.5, 0.2746], ["H", 0.0, 0.8333, 0.2746], ["H", 1.0, 0.3333, 0.2746], ["O", 0.935, 0.4995, 0.8375], ["Ti", 0.1004, 0.5808, 0.8636], ["Ti", 0.489, 0.6429, 0.9273], ["O", 0.6246, 0.1041, 0.7392], ["Ti", 0.3328, 0.8841, 0.8716], ["O", 0.0613, 0.4189, 0.8864], ["O", 0.3687, 0.176, 0.9577], ["Ti", 0.8421, 0.6006, 0.8174], ["O", 0.3341, 0.6751, 0.681], ["O", 0.848, 0.3536, 0.7824], ["O", 0.9742, 0.2296, 0.8169], ["O", 0.1319, 0.5282, 0.7823], ["Tb", 0.24, 0.1443, 0.7837], ["O", 0.191, 0.8252, 0.9569], ["Ti", 0.2232, 0.4033, 0.8714], ["N", 0.8152, 0.9928, 0.7286], ["O", 0.0291, 0.3939, 0.7318], ["Ti", 0.0044, 0.3953, 0.8134], ["O", 0.3701, 0.7875, 0.7883], ["O", 0.0213, 0.5363, 0.6783], ["O", 0.6376, 0.6234, 0.9058], ["N", 0.4518, 0.2905, 0.8949], ["Ti", 0.1204, 0.9177, 0.8432], ["Ti", 0.3919, 0.8487, 0.936], ["O", 0.7283, 0.4055, 0.9037], ["N", 0.9054, 0.7047, 0.9088], ["Ti", 0.0126, 0.6773, 0.7018], ["Ti", 0.9594, 0.4968, 0.7554], ["O", 0.1932, 0.3126, 0.7686], ["O", 0.8577, 0.5315, 0.7284], ["O", 0.5721, 0.4211, 0.7365], ["Ti", 0.8191, 0.7986, 0.9378], ["O", 0.9844, 0.8263, 0.7289], ["O", 0.3476, 0.9633, 0.9118], ["O", 0.7372, 0.0546, 0.8471], ["N", 0.6592, 0.6786, 0.7283], ["Ti", 0.0301, 0.0394, 0.9074], ["O", 0.7148, 0.565, 0.8522], ["O", 0.4763, 0.8757, 0.8509], ["O", 0.3283, 0.5397, 0.7284], ["O", 0.6344, 0.2778, 0.8342], ["Tb", 0.3134, 0.3161, 0.9347], ["N", 0.1783, 0.7717, 0.8398], ["O", 0.1463, 0.6743, 0.7276], ["O", 0.6398, 0.871, 0.791], ["N", 0.9867, 0.6522, 0.785], ["O", 0.6888, 0.4718, 0.7925], ["Ti", 0.6625, 0.5229, 0.7016], ["Tb", 0.0309, 0.1909, 0.7213], ["N", 0.0022, 0.9991, 0.6842], ["Ti", 0.5393, 0.9302, 0.7716], ["N", 0.3419, 0.5129, 0.9028], ["Ti", 0.2759, 0.4918, 0.7679], ["Ti", 0.1087, 0.8087, 0.9185], ["O", 0.5164, 0.9998, 0.9589], ["N", 0.5082, 0.8185, 0.9093], ["O", 0.1573, 0.0905, 0.8308], ["Ti", 0.5802, 0.097, 0.8472], ["Ti", 0.6631, 0.9264, 0.8803], ["O", 0.679, 0.3491, 0.9597], ["Ti", 0.1593, 0.5014, 0.701], ["Tb", 0.8446, 0.9781, 0.8169], ["N", 0.9725, 0.5207, 0.9562], ["Ti", 0.6347, 0.2689, 0.7932], ["N", 0.8335, 0.921, 0.8966], ["Ti", 0.615, 0.4563, 0.8863], ["Tb", 0.4935, 0.1934, 0.7199], ["O", 0.5843, 0.0776, 0.7998], ["Ti", 0.3312, 0.8463, 0.7072], ["Ti", 0.5033, 0.6903, 0.7092], ["O", 0.3227, 0.1421, 0.6814], ["O", 0.3391, 0.3575, 0.8459], ["Ti", 0.8235, 0.5171, 0.9396], ["N", 0.3693, 0.05, 0.8526], ["N", 0.1432, 0.3516, 0.6821], ["O", 0.1738, 0.9088, 0.7888], ["O", 0.7864, 0.7202, 0.7839], ["N", 0.1636, 0.2176, 0.8908], ["N", 0.1343, 0.3203, 0.9557], ["Ti", 0.6724, 0.0158, 0.7087], ["O", 0.6692, 0.8029, 0.9567], ["O", 0.1884, 0.1225, 0.7336], ["Ti", 0.6225, 0.5711, 0.7658], ["O", 0.4605, 0.5609, 0.7841], ["O", 0.5237, 0.5349, 0.6801], ["N", 0.4933, 0.8334, 0.7292], ["O", 0.6379, 0.3554, 0.6826], ["Ti", 0.8191, 0.7526, 0.8736], ["Ti", 0.3019, 0.1955, 0.8662], ["N", 0.9241, 0.7991, 0.8351], ["N", 0.9891, 0.9589, 0.9492], ["O", 0.4882, 0.9897, 0.6826], ["O", 0.6668, 0.7899, 0.8519], ["O", 0.4689, 0.2155, 0.774], ["N", 0.165, 0.834, 0.6814], ["O", 0.8343, 0.6673, 0.6807], ["O", 0.4764, 0.512, 0.958], ["O", 0.6624, 0.8379, 0.6816], ["O", 0.3434, 0.6731, 0.9568], ["Tb", 0.1403, 0.4993, 0.9325], ["O", 0.3191, 0.9733, 0.7295], ["Ti", 0.8293, 0.8609, 0.708], ["Ti", 0.1635, 0.0038, 0.7022], ["Ti", 0.1828, 0.7478, 0.7982], ["N", 0.2089, 0.5302, 0.8385], ["O", 0.993, 0.9944, 0.78], ["O", 0.7949, 0.1476, 0.682], ["Ti", 0.978, 0.8271, 0.7717], ["Tb", 0.5389, 0.1821, 0.9266], ["N", 0.183, 0.7078, 0.8986], ["Tb", 0.4665, 0.7014, 0.8253], ["N", 0.1139, 0.9484, 0.8863], ["O", 0.7999, 0.6483, 0.9632], ["O", 0.6136, 0.0903, 0.8883]]}, "structure_after_r2scan": {"lattice_angstrom": [[9.567, 5.524, 0.0], [-9.567, 5.524, 0.0], [0.0, 0.0, 43.881]], "sites_fractional": [["Ga", 0.0007, 0.5014, 0.6368], ["Ga", 0.168, 0.8343, 0.6384], ["Ga", 0.0018, 0.003, 0.641], ["Ga", 0.1651, 0.3333, 0.6406], ["Ga", 0.3341, 0.6688, 0.6383], ["Ga", 0.3329, 0.166, 0.6394], ["Ga", 0.4994, 0.5026, 0.6384], ["Ga", 0.6684, 0.8362, 0.6386], ["Ga", 0.4989, 0.0014, 0.6401], ["Ga", 0.6637, 0.3357, 0.6407], ["Ga", 0.8353, 0.6699, 0.6377], ["Ga", 0.8313, 0.168, 0.6406], ["N", 0.1687, 0.6686, 0.6234], ["N", 0.3348, 0.0009, 0.6242], ["N", 0.1674, 0.1684, 0.6252], ["N", 0.3328, 0.5012, 0.6247], ["N", 0.5018, 0.8362, 0.625], ["N", 0.4979, 0.3347, 0.6251], ["N", 0.6681, 0.6697, 0.6243], ["N", 0.8351, 0.0029, 0.6253], ["N", 0.6645, 0.1696, 0.6259], ["N", 0.8313, 0.4999, 0.6248], ["N", 0.0012, 0.8362, 0.6244], ["N", 0.9968, 0.3321, 0.6247], ["Ga", 0.1673, 0.6674, 0.5796], ["Ga", 0.3338, 0.0002, 0.5802], ["Ga", 0.1666, 0.1669, 0.5808], ["Ga", 0.3328, 0.4997, 0.5803], ["Ga", 0.5002, 0.834, 0.5803], ["Ga", 0.4996, 0.3331, 0.5805], ["Ga", 0.6669, 0.6673, 0.5799], ["Ga", 0.8342, 0.0008, 0.5807], ["Ga", 0.6664, 0.1672, 0.581], ["Ga", 0.8325, 0.4995, 0.5801], ["Ga", 0.0004, 0.8344, 0.5802], ["Ga", 0.9995, 0.3324, 0.5804], ["N", 0.0, 0.5, 0.5656], ["N", 0.1667, 0.8333, 0.5656], ["N", 0.0, 0.0, 0.5656], ["N", 0.1667, 0.3333, 0.5656], ["N", 0.3333, 0.6667, 0.5656], ["N", 0.3333, 0.1667, 0.5656], ["N", 0.5, 0.5, 0.5656], ["N", 0.6667, 0.8333, 0.5656], ["N", 0.5, 0.0, 0.5656], ["N", 0.6667, 0.3333, 0.5656], ["N", 0.8333, 0.6667, 0.5656], ["N", 0.8333, 0.1667, 0.5656], ["Ga", 0.0, 0.5, 0.521], ["Ga", 0.1667, 0.8333, 0.521], ["Ga", 0.0, 0.0, 0.521], ["Ga", 0.1667, 0.3333, 0.521], ["Ga", 0.3333, 0.6667, 0.521], ["Ga", 0.3333, 0.1667, 0.521], ["Ga", 0.5, 0.5, 0.521], ["Ga", 0.6667, 0.8333, 0.521], ["Ga", 0.5, 0.0, 0.521], ["Ga", 0.6667, 0.3333, 0.521], ["Ga", 0.8333, 0.6667, 0.521], ["Ga", 0.8333, 0.1667, 0.521], ["N", 0.1667, 0.6667, 0.5064], ["N", 0.3333, 1.0, 0.5064], ["N", 0.1667, 0.1667, 0.5064], ["N", 0.3333, 0.5, 0.5064], ["N", 0.5, 0.8333, 0.5064], ["N", 0.5, 0.3333, 0.5064], ["N", 0.6667, 0.6667, 0.5064], ["N", 0.8333, 1.0, 0.5064], ["N", 0.6667, 0.1667, 0.5064], ["N", 0.8333, 0.5, 0.5064], ["N", 0.0, 0.8333, 0.5064], ["N", 1.0, 0.3333, 0.5064], ["Ga", 0.1667, 0.6667, 0.4618], ["Ga", 0.3333, 1.0, 0.4618], ["Ga", 0.1667, 0.1667, 0.4618], ["Ga", 0.3333, 0.5, 0.4618], ["Ga", 0.5, 0.8333, 0.4618], ["Ga", 0.5, 0.3333, 0.4618], ["Ga", 0.6667, 0.6667, 0.4618], ["Ga", 0.8333, 1.0, 0.4618], ["Ga", 0.6667, 0.1667, 0.4618], ["Ga", 0.8333, 0.5, 0.4618], ["Ga", 0.0, 0.8333, 0.4618], ["Ga", 1.0, 0.3333, 0.4618], ["N", 0.0, 0.5, 0.4473], ["N", 0.1667, 0.8333, 0.4473], ["N", 0.0, 0.0, 0.4473], ["N", 0.1667, 0.3333, 0.4473], ["N", 0.3333, 0.6667, 0.4473], ["N", 0.3333, 0.1667, 0.4473], ["N", 0.5, 0.5, 0.4473], ["N", 0.6667, 0.8333, 0.4473], ["N", 0.5, 0.0, 0.4473], ["N", 0.6667, 0.3333, 0.4473], ["N", 0.8333, 0.6667, 0.4473], ["N", 0.8333, 0.1667, 0.4473], ["Ga", 0.0, 0.5, 0.4027], ["Ga", 0.1667, 0.8333, 0.4027], ["Ga", 0.0, 0.0, 0.4027], ["Ga", 0.1667, 0.3333, 0.4027], ["Ga", 0.3333, 0.6667, 0.4027], ["Ga", 0.3333, 0.1667, 0.4027], ["Ga", 0.5, 0.5, 0.4027], ["Ga", 0.6667, 0.8333, 0.4027], ["Ga", 0.5, 0.0, 0.4027], ["Ga", 0.6667, 0.3333, 0.4027], ["Ga", 0.8333, 0.6667, 0.4027], ["Ga", 0.8333, 0.1667, 0.4027], ["N", 0.1667, 0.6667, 0.3881], ["N", 0.3333, 1.0, 0.3881], ["N", 0.1667, 0.1667, 0.3881], ["N", 0.3333, 0.5, 0.3881], ["N", 0.5, 0.8333, 0.3881], ["N", 0.5, 0.3333, 0.3881], ["N", 0.6667, 0.6667, 0.3881], ["N", 0.8333, 1.0, 0.3881], ["N", 0.6667, 0.1667, 0.3881], ["N", 0.8333, 0.5, 0.3881], ["N", 0.0, 0.8333, 0.3881], ["N", 1.0, 0.3333, 0.3881], ["H", 0.3333, 1.0, 0.3648], ["H", 0.1667, 0.1667, 0.3648], ["H", 0.3333, 0.5, 0.3648], ["H", 0.5, 0.8333, 0.3648], ["H", 0.6667, 0.6667, 0.3648], ["H", 0.6667, 0.1667, 0.3648], ["H", 0.8333, 0.5, 0.3648], ["H", 0.0, 0.8333, 0.3648], ["H", 1.0, 0.3333, 0.3648], ["Ga", 0.9958, 0.5023, 0.999], ["Ga", 0.1688, 0.8303, 0.9988], ["Ga", 0.0063, 0.9984, 0.994], ["Ga", 0.1618, 0.3287, 0.9975], ["Ga", 0.3335, 0.6623, 0.0004], ["Ga", 0.338, 0.164, 0.9992], ["Ga", 0.4986, 0.5008, 0.0], ["Ga", 0.666, 0.8284, 0.9989], ["Ga", 0.501, 0.9981, 0.0011], ["Ga", 0.6672, 0.3369, 0.0014], ["Ga", 0.8312, 0.6649, 0.0048], ["Ga", 0.8366, 0.1678, 0.0061], ["N", 0.1676, 0.6644, 0.0143], ["N", 0.3344, 0.9967, 0.0147], ["N", 0.1666, 0.1612, 0.0129], ["N", 0.33, 0.4962, 0.0149], ["N", 0.5018, 0.8309, 0.0143], ["N", 0.5001, 0.3348, 0.015], ["N", 0.6633, 0.6656, 0.0162], ["N", 0.8368, 0.9983, 0.0121], ["N", 0.6675, 0.1666, 0.0147], ["N", 0.833, 0.4993, 0.0169], ["N", 0.0034, 0.8344, 0.0137], ["N", 0.9991, 0.3365, 0.0151], ["Ga", 0.1668, 0.6666, 0.0587], ["Ga", 0.3327, 0.9997, 0.0589], ["Ga", 0.1664, 0.1656, 0.0576], ["Ga", 0.3326, 0.4992, 0.0588], ["Ga", 0.5, 0.8324, 0.0589], ["Ga", 0.4993, 0.3338, 0.059], ["Ga", 0.6649, 0.6658, 0.0598], ["Ga", 0.8345, 0.9979, 0.0586], ["Ga", 0.6658, 0.1669, 0.0598], ["Ga", 0.8338, 0.4996, 0.0602], ["Ga", 0.002, 0.8352, 0.0585], ["Ga", 0.002, 0.3359, 0.0595], ["N", 0.0, 0.5, 0.0738], ["N", 0.1667, 0.8333, 0.0738], ["N", 0.0, 0.0, 0.0738], ["N", 0.1667, 0.3333, 0.0738], ["N", 0.3333, 0.6667, 0.0738], ["N", 0.3333, 0.1667, 0.0738], ["N", 0.5, 0.5, 0.0738], ["N", 0.6667, 0.8333, 0.0738], ["N", 0.5, 0.0, 0.0738], ["N", 0.6667, 0.3333, 0.0738], ["N", 0.8333, 0.6667, 0.0738], ["N", 0.8333, 0.1667, 0.0738], ["Ga", 0.0, 0.5, 0.1184], ["Ga", 0.1667, 0.8333, 0.1184], ["Ga", 0.0, 0.0, 0.1184], ["Ga", 0.1667, 0.3333, 0.1184], ["Ga", 0.3333, 0.6667, 0.1184], ["Ga", 0.3333, 0.1667, 0.1184], ["Ga", 0.5, 0.5, 0.1184], ["Ga", 0.6667, 0.8333, 0.1184], ["Ga", 0.5, 0.0, 0.1184], ["Ga", 0.6667, 0.3333, 0.1184], ["Ga", 0.8333, 0.6667, 0.1184], ["Ga", 0.8333, 0.1667, 0.1184], ["N", 0.1667, 0.6667, 0.133], ["N", 0.3333, 1.0, 0.133], ["N", 0.1667, 0.1667, 0.133], ["N", 0.3333, 0.5, 0.133], ["N", 0.5, 0.8333, 0.133], ["N", 0.5, 0.3333, 0.133], ["N", 0.6667, 0.6667, 0.133], ["N", 0.8333, 1.0, 0.133], ["N", 0.6667, 0.1667, 0.133], ["N", 0.8333, 0.5, 0.133], ["N", 0.0, 0.8333, 0.133], ["N", 1.0, 0.3333, 0.133], ["Ga", 0.1667, 0.6667, 0.1776], ["Ga", 0.3333, 1.0, 0.1776], ["Ga", 0.1667, 0.1667, 0.1776], ["Ga", 0.3333, 0.5, 0.1776], ["Ga", 0.5, 0.8333, 0.1776], ["Ga", 0.5, 0.3333, 0.1776], ["Ga", 0.6667, 0.6667, 0.1776], ["Ga", 0.8333, 1.0, 0.1776], ["Ga", 0.6667, 0.1667, 0.1776], ["Ga", 0.8333, 0.5, 0.1776], ["Ga", 0.0, 0.8333, 0.1776], ["Ga", 1.0, 0.3333, 0.1776], ["N", 0.0, 0.5, 0.1921], ["N", 0.1667, 0.8333, 0.1921], ["N", 0.0, 0.0, 0.1921], ["N", 0.1667, 0.3333, 0.1921], ["N", 0.3333, 0.6667, 0.1921], ["N", 0.3333, 0.1667, 0.1921], ["N", 0.5, 0.5, 0.1921], ["N", 0.6667, 0.8333, 0.1921], ["N", 0.5, 0.0, 0.1921], ["N", 0.6667, 0.3333, 0.1921], ["N", 0.8333, 0.6667, 0.1921], ["N", 0.8333, 0.1667, 0.1921], ["Ga", 0.0, 0.5, 0.2367], ["Ga", 0.1667, 0.8333, 0.2367], ["Ga", 0.0, 0.0, 0.2367], ["Ga", 0.1667, 0.3333, 0.2367], ["Ga", 0.3333, 0.6667, 0.2367], ["Ga", 0.3333, 0.1667, 0.2367], ["Ga", 0.5, 0.5, 0.2367], ["Ga", 0.6667, 0.8333, 0.2367], ["Ga", 0.5, 0.0, 0.2367], ["Ga", 0.6667, 0.3333, 0.2367], ["Ga", 0.8333, 0.6667, 0.2367], ["Ga", 0.8333, 0.1667, 0.2367], ["N", 0.1667, 0.6667, 0.2513], ["N", 0.3333, 1.0, 0.2513], ["N", 0.1667, 0.1667, 0.2513], ["N", 0.3333, 0.5, 0.2513], ["N", 0.5, 0.8333, 0.2513], ["N", 0.5, 0.3333, 0.2513], ["N", 0.6667, 0.6667, 0.2513], ["N", 0.8333, 1.0, 0.2513], ["N", 0.6667, 0.1667, 0.2513], ["N", 0.8333, 0.5, 0.2513], ["N", 0.0, 0.8333, 0.2513], ["N", 1.0, 0.3333, 0.2513], ["H", 0.3333, 1.0, 0.2746], ["H", 0.1667, 0.1667, 0.2746], ["H", 0.3333, 0.5, 0.2746], ["H", 0.5, 0.8333, 0.2746], ["H", 0.6667, 0.6667, 0.2746], ["H", 0.6667, 0.1667, 0.2746], ["H", 0.8333, 0.5, 0.2746], ["H", 0.0, 0.8333, 0.2746], ["H", 1.0, 0.3333, 0.2746], ["O", 0.9418, 0.4954, 0.8375], ["Ti", 0.1041, 0.5768, 0.8631], ["Ti", 0.4922, 0.6399, 0.927], ["O", 0.6305, 0.1022, 0.7393], ["Ti", 0.3374, 0.8813, 0.8714], ["O", 0.0657, 0.4154, 0.8865], ["O", 0.3716, 0.1728, 0.9584], ["Ti", 0.8455, 0.6024, 0.8168], ["O", 0.3372, 0.6738, 0.6812], ["O", 0.8566, 0.3553, 0.7824], ["O", 0.9822, 0.2285, 0.8179], ["O", 0.1417, 0.5295, 0.7822], ["Tb", 0.2468, 0.1437, 0.7844], ["O", 0.1935, 0.825, 0.9572], ["Ti", 0.2257, 0.4017, 0.8711], ["N", 0.8187, 0.9901, 0.7291], ["O", 0.0388, 0.3944, 0.7322], ["Ti", 0.0121, 0.3946, 0.813], ["O", 0.3798, 0.7892, 0.7888], ["O", 0.0261, 0.5344, 0.6784], ["O", 0.6405, 0.6208, 0.9058], ["N", 0.456, 0.2895, 0.8951], ["Ti", 0.1267, 0.9176, 0.8437], ["Ti", 0.3938, 0.8464, 0.9358], ["O", 0.7304, 0.4024, 0.904], ["N", 0.9064, 0.6993, 0.9092], ["Ti", 0.0167, 0.6747, 0.7019], ["Ti", 0.9687, 0.4991, 0.7553], ["O", 0.1965, 0.3099, 0.7683], ["O", 0.8644, 0.5321, 0.7285], ["O", 0.5783, 0.4201, 0.7367], ["Ti", 0.8205, 0.7977, 0.9377], ["O", 0.9912, 0.8268, 0.729], ["O", 0.3505, 0.9601, 0.9117], ["O", 0.7425, 0.0538, 0.8477], ["N", 0.6656, 0.6786, 0.7285], ["Ti", 0.0335, 0.0361, 0.9075], ["O", 0.7255, 0.5639, 0.8523], ["O", 0.4829, 0.8746, 0.8511], ["O", 0.3344, 0.5398, 0.7283], ["O", 0.6349, 0.2744, 0.8342], ["Tb", 0.3164, 0.3127, 0.935], ["N", 0.1842, 0.7698, 0.84], ["O", 0.1494, 0.6733, 0.728], ["O", 0.6475, 0.8696, 0.7917], ["N", 0.9952, 0.6523, 0.7851], ["O", 0.6912, 0.4691, 0.7925], ["Ti", 0.6668, 0.5217, 0.7016], ["Tb", 0.0394, 0.1895, 0.7226], ["N", 0.0081, 0.999, 0.6845], ["Ti", 0.5479, 0.9292, 0.7715], ["N", 0.3448, 0.5106, 0.9027], ["Ti", 0.282, 0.4901, 0.7674], ["Ti", 0.1093, 0.801, 0.9185], ["O", 0.5173, 0.997, 0.9592], ["N", 0.5126, 0.8168, 0.9098], ["O", 0.1578, 0.0884, 0.8315], ["Ti", 0.5857, 0.0951, 0.8472], ["Ti", 0.666, 0.925, 0.8806], ["O", 0.6804, 0.3503, 0.9601], ["Ti", 0.1642, 0.4982, 0.7006], ["Tb", 0.8556, 0.981, 0.8176], ["N", 0.974, 0.5191, 0.9565], ["Ti", 0.6409, 0.2663, 0.7931], ["N", 0.837, 0.9187, 0.8972], ["Ti", 0.6199, 0.4548, 0.886], ["Tb", 0.4976, 0.1912, 0.72], ["O", 0.5956, 0.0773, 0.8002], ["Ti", 0.3354, 0.8446, 0.7073], ["Ti", 0.5089, 0.6886, 0.7094], ["O", 0.3267, 0.1393, 0.6812], ["O", 0.3466, 0.3576, 0.846], ["Ti", 0.8258, 0.5167, 0.9397], ["N", 0.3717, 0.0467, 0.8527], ["N", 0.1506, 0.3488, 0.6825], ["O", 0.1798, 0.9095, 0.7895], ["O", 0.7941, 0.7164, 0.7844], ["N", 0.1676, 0.2143, 0.8906], ["N", 0.1351, 0.3158, 0.9562], ["Ti", 0.6787, 0.016, 0.7087], ["O", 0.6721, 0.8, 0.9572], ["O", 0.1985, 0.1211, 0.7338], ["Ti", 0.6279, 0.5686, 0.7659], ["O", 0.4648, 0.5562, 0.7842], ["O", 0.5276, 0.534, 0.6803], ["N", 0.4987, 0.8317, 0.7294], ["O", 0.6422, 0.3544, 0.6826], ["Ti", 0.8259, 0.7529, 0.8733], ["Ti", 0.3087, 0.1975, 0.8659], ["N", 0.9301, 0.7982, 0.8354], ["N", 0.9909, 0.9579, 0.9496], ["O", 0.4933, 0.9903, 0.683], ["O", 0.6727, 0.7871, 0.8528], ["O", 0.4748, 0.2107, 0.774], ["N", 0.1705, 0.8331, 0.6817], ["O", 0.8391, 0.6669, 0.6808], ["O", 0.4776, 0.5097, 0.9582], ["O", 0.6688, 0.8387, 0.682], ["O", 0.3444, 0.6708, 0.9568], ["Tb", 0.1404, 0.4941, 0.9326], ["O", 0.3244, 0.9695, 0.7301], ["Ti", 0.8341, 0.8603, 0.708], ["Ti", 0.1686, 0.0021, 0.7021], ["Ti", 0.1909, 0.7496, 0.7983], ["N", 0.2129, 0.5261, 0.8385], ["O", 0.0001, 0.9947, 0.7795], ["O", 0.8011, 0.148, 0.6821], ["Ti", 0.9853, 0.8267, 0.7714], ["Tb", 0.5432, 0.1802, 0.9265], ["N", 0.1868, 0.7049, 0.8986], ["Tb", 0.4749, 0.7005, 0.8252], ["N", 0.1127, 0.9401, 0.8867], ["O", 0.8026, 0.6479, 0.9634], ["O", 0.6169, 0.0868, 0.8885]]}, "definitions": "The barrier for holes is the channel's valence edge less the insulator's, and that for electrons is the insulator's conduction edge less the channel's. By our own rule, the glass's valence edge passes over one filled level for every 20 anions, which in oxides usually puts it 0.2 to 0.7 eV under the highest, and with nitrogen can put it further. Its conduction edge passes over up to as many empty levels that are spread over fewer than ten atoms.", "run_times": ["r²SCAN and HSE06 on the channel's crystal in our DFT code (4 atoms): 11 s on 16 vCPUs (Intel Xeon).", "melt, quench and vibrations of the glass with PET-MAD, 6 runs (106 atoms): 1,986 to 2,286 s each on 4 vCPUs (AMD EPYC).", "r²SCAN relaxation of the glass in our DFT code, 6 runs (106 atoms): 221 to 423 s each on 16 vCPUs (Intel Xeon).", "levels of the glass in our DFT code, once with HSE06 and twice with dielectric-dependent PBE0, 6 runs (106 atoms): 435 to 721 s each on 16 vCPUs (Intel Xeon).", "melt and quench of the insulator on the channel with PET-MAD, 10 runs (282 atoms): 935 to 2,429 s each on 16 vCPUs (AMD EPYC, Intel Xeon).", "r²SCAN relaxation of the stack in our DFT code, 10 runs (372 atoms): 418 to 1,130 s each on 16 vCPUs (Intel Xeon)."]}